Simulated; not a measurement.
{"formula": "SrCo4Sb12", "space_group": "Im-3", "property": "relaxed structure and formation energy", "method": {"name": "r²SCAN", "program": "dft", "known_error": "On magnetic metals in our tests, it missed measured formation enthalpies by 0.08 eV per atom and volumes by 2% on average. Its competing phases and elements may have used any of our builds. Put on one zero, their energies agreed within 0.13 meV per atom in nine of ten, but about one magnetic run in fifty ended in another state."}, "notes": ["A learned potential took the relaxation's first steps, and DFT finished it. No distortion of lower symmetry was looked for, except any that an order of spins or orbitals brings, so the crystal may be unstable against one.", "The values with spin–orbit coupling rest on a further run, with no atom moved and the spins started along c. All the others leave it out.", "The hull is built from a list of measured and predicted phases of these elements, in the same method. Most of those were relaxed by a learned potential and then loosely by DFT, which in a few left the potential's cell as it was.", "In our tests the cohesive energies of 22 transition metals missed by 0.4 eV per atom on average, and a compound carries its elements' errors in proportion.", "The states at the Fermi level are averaged over about 0.1 eV.", "Our list of phases has no other structure of this formula, so none was compared.", "r²SCAN puts the magnetic metals Cr, Fe and Co too low in energy beside many of their compounds, so one that has been made can seem unstable, most of all where that element is among its competing phases. In our tests, the formation energies of CoSb, Co₂P, Zr₂Co, HfCo₂, FeGe, FeSi and Cr₃Si lay about 0.1 to 0.2 eV per atom above measured ones, but those of Pt's alloys with Cr or Fe (CrPt₃, FePt, FePt₃ and Fe₃Pt) lay about as far below.", "r²SCAN can give a metal moments that are too large, or that the real one lacks, and can choose the wrong order."], "values": {"formation_energy_eV_per_atom": -0.216, "energy_above_hull_meV_per_atom": 44, "cohesive_energy_eV_per_atom": 3.23, "band_gap_eV": 0.0, "states_at_fermi_level_per_eV_per_atom": 0.33, "unenhanced_sommerfeld_coefficient_mJ_per_K2_per_mol_of_atoms": 0.78, "density_g_per_cm3": 7.66, "volume_Å3_per_atom": 22.75, "magnetic_order": "ferromagnetic", "kind_of_order_is_decided_in_this_method": true, "net_moment_μB_per_formula_unit": 2.0, "formation_energy_with_spin_orbit_eV_per_atom": -0.212, "band_gap_with_spin_orbit_eV": 0.0, "states_at_fermi_level_with_spin_orbit_per_eV_per_atom": 0.34, "dimensions_of_bonding": 3, "is_polar": false, "nearest_neighbours_Å": {"Co–Sb": 2.57, "Sr–Sb": 3.44}, "neighbours": {"Sr": "12 Sb at 3.44 Å [distorted icosahedron]", "Co": "6 Sb at 2.57 Å [octahedron, angles 84 to 96°]", "Sb": "2 Co at 2.57 Å (127° apart), 2 Sb at 2.96 and 2.97 Å and 1 Sr at 3.44 Å"}, "shortest_distances_of_other_pairs_Å": {"Sr–Co": 3.97}, "lowest_mixture_of_other_formulas": [{"formula": "CoSb3", "space_group": "Im-3", "share_of_atoms": 0.863, "formation_energy_eV_per_atom": -0.142, "structure_is_from": "the Materials Project"}, {"formula": "SrSb", "space_group": "P-62m", "share_of_atoms": 0.118, "formation_energy_eV_per_atom": -1.17, "structure_is_by_analogy": true}, {"formula": "Co", "share_of_atoms": 0.02}], "energy_above_that_mixture_meV_per_atom": 44}, "structure": {"cell": {"a": 9.179}, "sites": [["Sr", "2a", 0, 0, 0], ["Co", "8c", 0.25, 0.25, 0.25], ["Sb", "24g", 0, 0.1612, 0.338]], "relaxed_in": "r²SCAN", "before_relaxation": {"source": "a calculated one from the Alexandria database", "space_group": "Im-3", "cell": {"a": 9.224}, "sites": [["Sr", "2a", 0, 0, 0], ["Co", "8c", 0.25, 0.25, 0.25], ["Sb", "24g", 0, 0.1624, 0.3367]]}}, "notes_on_the_results": {"notes": ["The formation energy is relative to fcc Sr (ferromagnetic in r²SCAN, unlike the real metal; the moments lower that metal by about 8 meV per Sr atom), ferromagnetic fcc Co (lower in r²SCAN than its usual form) and rhombohedral Sb.", "The relaxed crystal is itself among the listed phases, one built by analogy with a form of SrFe₄Sb₁₂."]}, "run_times": {"relaxation_and_ground_state": ["The learned potential PET-OMat, first guess at the structure, which DFT may not use (17 atoms): 6 s on 4 vCPUs (AMD EPYC).", "r²SCAN single point, 5 runs (17 atoms): from 20 s (3×3×3 k-mesh, spin-polarised) to 46 s (128 k-points, spin-polarised, light settings) on 4 vCPUs (Intel Xeon), summing to 2.8 min.", "r²SCAN single point, 5 runs (spin-polarised): from 17 s (17 atoms, 256 k-points) to 2.0 min (34 atoms, 64 k-points, light settings) on 16 vCPUs (Intel Xeon), summing to 5.1 min.", "r²SCAN relaxation, 2 runs (spin-polarised, 4 steps): 17 s (17 atoms, 5×5×5 k-mesh) and 59 s (34 atoms, 54 k-points) on 16 vCPUs (Intel Xeon).", "r²SCAN single point (17 atoms, 5×5×5 k-mesh, spin-polarised, light settings): 1.9 min on 16 vCPUs (AMD EPYC).", "r²SCAN single point with band energies, 2 runs (17 atoms, 256 k-points, spin-polarised): 16 s (bands at 19 k-points) and 37 s (bands at 43 k-points) on 16 vCPUs (Intel Xeon).", "r²SCAN single point with density of states (17 atoms, 4×4×4 k-mesh, 8×8×8 k-mesh for the density of states, spin-polarised): 32 s on 16 vCPUs (Intel Xeon).", "r²SCAN+SOC single point with density of states (17 atoms, 4×4×4 k-mesh, 8×8×8 k-mesh for the density of states): 3.3 min on 16 vCPUs (Intel Xeon).", "Together these used 3.6 vCPU-hours."]}}